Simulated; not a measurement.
{"material": "AlN with Sc on 50% of the cation sites, as a (0001) film at +1% biaxial strain", "wanted": "its permittivity, stiffness and piezoelectric constants", "series": ["AlN with n Sc on cation sites, in a cell of 48 formula units, as a film at +1% strain: the number n changes", "AlN with 24 Sc on cation sites, in a cell of 48 formula units, as a film: the strain changes"], "method": "Plane-wave PAW DFT in our DFT code, at 0 K, in a neutral periodic cell of 48 formula units, Al24Sc24N48, with a smooth cutoff centred at 570 eV (510 in HSE06). Structures were searched with the learned potential PET-MAD, and relaxed on the forces of r²SCAN+rVV10. The cations are in one fixed quasi-random arrangement. The film is a bulk cell with no surfaces, whose plane is held at this strain from the same composition's stress-free wurtzite phase (positive is tensile). Its height is free. Values in r²SCAN, PBEsol and LDA are each relaxed again in that functional, on its own lattice. Gaps are between the last filled and the first empty level on four k-points that include Γ, after a search for lower electronic states, and HSE06's are on the r²SCAN+rVV10 structures. Optical permittivities and Born charges are by perturbation theory, on k-points that our DFT code refines. The ions' harmonic response, the stiffness and the Berry phases are by finite differences on the k-point (¼, ¼, ¼).", "definitions": "Permittivities are relative and at fixed strain, stiffnesses are at fixed field, and piezoelectric constants are the proper ones. All are those of one domain, with no part from moving walls, hopping defects or a change of phase. Axis 3 is c, from a cation to the anion that it bonds along c, and the tensors are averaged about it. d33f = e33/C33 and e31f = e31 − e33·C13/C33 are a clamped film's, kt² = e33²/(e33² + ε₀·ε33·C33), and the sound speed is the longitudinal one at open circuit. Stiffnesses are the slopes of the stress in the strained state, and C13 is that of σ3. The effective polar frequency is that at which one vibration with all the Born charges' strength would give the ions' part of the permittivity. The shifts are means along axis 3, for a field or a strain along it, and linearity is tested only there. Coordinations are Hoppe's effective ones.", "known_errors": ["Mean errors of r²SCAN+rVV10 against measurements at room temperature, with marks that were set beforehand: undoped wurtzites' stiffness, 5% on 15 values (mark 10%); undoped wurtzites' piezoelectric constants, 17% on 6 values (mark 20%); undoped wurtzites' static permittivity, 8% on 5 values (mark 15%); AlScN's stiffness, 5% on 14 values (mark 10%) and 8% on 6 changes with doping (mark 50%); AlScN's piezoelectric constants e, 10% on 11 values (mark 20%) and 22% on 2 changes with doping (mark 50%); AlScN's piezoelectric constants d, 13% on 7 values (mark 30%); d33 in wurtzite alloys other than AlScN, 57% on 4 values (mark 30%), which misses; their gain in d33, 37% on 6 changes with doping (mark 50%); AlN alloys' coupling, 36% on 7 values (mark 30%) and 65% on 2 changes with doping (mark 50%), which misses; AlN alloys' sound speed, 6% on 5 values (mark 7%) and 20% on 3 changes with doping (mark 50%); AlN alloys' static permittivity, 19% on 8 values (mark 20%); wurtzites' optical permittivity, 12% on 11 values (mark 10%) and 37% on 5 changes with doping (mark 50%), which misses.", "For AlN and its alloys alone, the sizes were off by these amounts: static permittivity −35 to +15% (9 values); constants e −13 to +24% (14 values); constants d −22 to +28% (9 values); coupling −4 to +94% (7 values); stiffness −16 to +14% (19 values); optical permittivity −6 to −3% (3 values).", "Most alloys' measured values are films' or resonators', and laboratories differ by up to about half, so that error may not all be the method's. Strained films, GaN's piezoelectric constants and hosts other than AlN, GaN and ZnO weren't checked against measurements.", "Against denser k-meshes, in three alloys, the semilocal permittivities, stiffnesses and e33 moved by 0.2% at most, and the shears' e by under 2%.", "In 8 polar cells VASP, along our DFT code's patterns of shifts, differed on average by 12.6% in the ions' part of ε33, 1.2% in e33 and 0.3% in C33.", "In 12 nitride alloys, the standard deviation between two or three quasi-random arrangements was 0 to 8% in e33, 1 to 12% in d33f and 0 to 5% in ε33."], "phases": {"wurtzite": {"static_permittivity_33": {"r²SCAN+rVV10": 21.55, "r²SCAN": 19.92}, "static_permittivity_11": {"r²SCAN+rVV10": 10.43, "r²SCAN": 10.43}, "optical_permittivity_33": {"r²SCAN+rVV10": 5.84, "r²SCAN": 5.75}, "optical_permittivity_11": {"r²SCAN+rVV10": 5.41, "r²SCAN": 5.36}, "e33_C_per_m2": {"r²SCAN+rVV10": 4.46, "r²SCAN": 4.17}, "e31_C_per_m2": {"r²SCAN+rVV10": -0.97, "r²SCAN": -0.9}, "e15_C_per_m2": {"r²SCAN+rVV10": -0.07, "r²SCAN": -0.07}, "d33f_pm_per_V": {"r²SCAN+rVV10": 38.12, "r²SCAN": 35.22}, "e31f_C_per_m2": {"r²SCAN+rVV10": -6.23, "r²SCAN": -5.69}, "thickness_coupling_kt2_percent": {"r²SCAN+rVV10": 47.1, "r²SCAN": 45.5}, "C33_GPa": {"r²SCAN+rVV10": 117, "r²SCAN": 119}, "C11_GPa": {"r²SCAN+rVV10": 283, "r²SCAN": 281}, "C12_GPa": {"r²SCAN+rVV10": 168, "r²SCAN": 160}, "C13_GPa": {"r²SCAN+rVV10": 138, "r²SCAN": 136}, "C44_GPa": {"r²SCAN+rVV10": 128, "r²SCAN": 123}, "sound_speed_along_c_km_per_s": {"r²SCAN+rVV10": 7.97, "r²SCAN": 7.93}, "gap_eV": {"r²SCAN+rVV10": 2.3, "r²SCAN": 2.57, "HSE06": 3.1}, "lattice_constants_A": {"r²SCAN+rVV10": [3.418, 4.706], "r²SCAN": [3.41, 4.774]}, "no_value": {"PBEsol": "Its stress-free polar phase wasn't found, so the film has no plane.", "LDA": "Its stress-free polar phase wasn't found, so the film has no plane."}, "what_explains_them_in_r²SCAN+rVV10": {"c_over_a": 1.377, "mean_u": 0.4336, "least_and_most_buckling_of_a_column_A": [0.11, 0.46], "volume_per_cation_site_A3": 23.81, "density_g_per_cm3": 3.485, "by_element": {"Al": {"coordination": 3.9, "bond_A": 1.92, "bader_charge_e": 2.49, "born_charge_11_33_e": [2.69, 2.95], "shift_against_N_pm_per_MV_per_cm": 0.5, "shift_against_N_pm_per_percent_of_strain": 2.11}, "Sc": {"coordination": 4.3, "bond_A": 2.113, "bader_charge_e": 1.89, "born_charge_11_33_e": [3.05, 3.41], "shift_against_N_pm_per_MV_per_cm": 0.77, "shift_against_N_pm_per_percent_of_strain": 2.3}, "N": {"coordination": 3.9, "bond_A": 1.996, "bader_charge_e": -2.19, "born_charge_11_33_e": [-2.87, -3.18]}}, "mean_stress_in_the_plane_GPa": 1.3, "effective_polar_frequency_11_33_per_cm": [586, 365], "ions'_part_of_the_permittivity_33": {"linear": 15.72, "between fields of ±1 MV/cm": 15.75}, "with_the_ions_clamped": {"e33_C_per_m2": -0.24, "C33_GPa": 314}, "ions'_part_of_e33_C_per_m2": {"linear": 4.71, "between strains of ±0.5%": 4.71}}}}, "changes": {"from": "AlN with Sc on 50% of the cation sites, as a (0001) film at 0% biaxial strain", "the wurtzite phase's static permittivity along c": {"r²SCAN+rVV10": 3.38, "r²SCAN": 2.9, "methods_agree_on_the_sign": "yes"}, "the wurtzite phase's e33, in C/m²": {"r²SCAN+rVV10": 0.52, "r²SCAN": 0.57, "methods_agree_on_the_sign": "yes"}, "the wurtzite phase's d33 with its plane clamped, in pm/V": {"r²SCAN+rVV10": 6.19, "r²SCAN": 7.48, "methods_agree_on_the_sign": "yes"}, "the wurtzite phase's thickness coupling kt², in %": {"r²SCAN+rVV10": 3.2, "r²SCAN": 5.7, "methods_agree_on_the_sign": "yes"}, "the wurtzite phase's C33, in GPa": {"r²SCAN+rVV10": -7, "r²SCAN": -11, "methods_agree_on_the_sign": "yes"}}, "r²SCAN+rVV10_structure_of_the_wurtzite_phase": {"cell_A": [[10.255, 0.0, 0.0], [0.0, 11.842, 0.0], [0.0, 0.0, 9.412]], "fractional_positions": {"Al": "0.9946 0.0052 0.0060; 0.1650 0.2422 0.0053; 0.9970 0.0124 0.5056; 0.1499 0.2547 0.5083; 0.9940 0.1746 0.7615; 0.1547 0.4094 0.7609; 0.9920 0.6641 0.2644; 0.9900 0.4915 0.5145; 0.9942 0.6589 0.7465; 0.3387 0.1769 0.2676; 0.5026 0.4113 0.2678; 0.5137 0.2499 0.5101; 0.5134 0.9219 0.2627; 0.5082 0.9211 0.7497; 0.8332 0.2510 0.0019; 0.6730 0.0068 0.5113; 0.8337 0.2500 0.5134; 0.6746 0.1682 0.7582; 0.8291 0.4129 0.7562; 0.6641 0.4925 0.0056; 0.8333 0.9114 0.2690; 0.6793 0.4986 0.5088; 0.8316 0.7382 0.5093; 0.6768 0.6598 0.7621", "Sc": "0.9972 0.1651 0.2427; 0.1581 0.4113 0.2380; 0.9906 0.4971 0.9862; 0.1574 0.7529 0.9949; 0.1610 0.9240 0.2432; 0.1525 0.7505 0.4909; 0.1632 0.9255 0.7417; 0.3389 0.0093 0.9987; 0.5008 0.2542 0.9907; 0.3416 0.0060 0.4872; 0.3296 0.1740 0.7312; 0.5090 0.4194 0.7324; 0.3341 0.4917 0.9904; 0.5041 0.7519 0.9871; 0.3339 0.6663 0.2458; 0.3241 0.4879 0.4906; 0.5144 0.7511 0.4981; 0.3288 0.6655 0.7367; 0.6788 0.9987 0.9911; 0.6661 0.1633 0.2459; 0.8279 0.4171 0.2488; 0.8407 0.7530 0.9933; 0.6713 0.6638 0.2384; 0.8394 0.9172 0.7292", "N": "0.9805 0.9944 0.2108; 0.1790 0.2365 0.2078; 0.9927 0.1709 0.4639; 0.1416 0.4100 0.4615; 0.0000 0.0229 0.7058; 0.1441 0.2570 0.7088; 0.9974 0.1684 0.9680; 0.1593 0.3993 0.9698; 0.9922 0.5131 0.2061; 0.1513 0.7465 0.2339; 0.9834 0.6511 0.4699; 0.1543 0.9295 0.4724; 0.9949 0.4934 0.7225; 0.1493 0.7483 0.7197; 0.9995 0.6637 0.9462; 0.1577 0.9309 0.9798; 0.3543 0.0130 0.2356; 0.4919 0.2562 0.2203; 0.3330 0.1890 0.4770; 0.5187 0.4113 0.4769; 0.3468 0.9964 0.7152; 0.5182 0.2449 0.7159; 0.3229 0.1769 0.9509; 0.5105 0.4228 0.9515; 0.3421 0.4890 0.2347; 0.5016 0.7641 0.2250; 0.3332 0.6657 0.4826; 0.5220 0.9252 0.4670; 0.3144 0.4880 0.7236; 0.5195 0.7519 0.7281; 0.3298 0.6658 0.9746; 0.5049 0.9209 0.9515; 0.6759 0.9863 0.2170; 0.8315 0.2513 0.2019; 0.6736 0.1669 0.4705; 0.8326 0.4103 0.4734; 0.6638 0.0092 0.7164; 0.8326 0.2515 0.7169; 0.6790 0.1711 0.9644; 0.8168 0.4074 0.9609; 0.6499 0.4902 0.2079; 0.8464 0.7560 0.2199; 0.6808 0.6552 0.4611; 0.8361 0.9155 0.4776; 0.6848 0.5063 0.7091; 0.8332 0.7358 0.7138; 0.6736 0.6513 0.9704; 0.8519 0.9218 0.9474"}}, "run_times": ["one phase's search with PET-MAD, and its r²SCAN+rVV10 relaxations in our DFT code (96 atoms): 191 s on 4 vCPUs (AMD EPYC).", "one phase's search with PET-MAD, and its r²SCAN+rVV10 relaxations in our DFT code (96 atoms): 192 s on 8 vCPUs (AMD EPYC).", "one phase's r²SCAN+rVV10 relaxations in our DFT code as a clamped film, with starts and steps from PET-MAD (96 atoms): 202 s on 4 vCPUs (AMD EPYC).", "r²SCAN+rVV10 relaxations and responses to fields and strains, for 1 phase, in our DFT code (96 atoms): 2,589 s on 8 vCPUs (AMD EPYC).", "the phases relaxed again in r²SCAN, in our DFT code, with steps from PET-MAD (96 atoms): 189 s on 4 vCPUs (AMD EPYC).", "r²SCAN relaxations and responses to fields and strains, for 1 phase, in our DFT code (96 atoms): 1,322 s on 8 vCPUs (AMD EPYC).", "the phases relaxed again in PBEsol, in our DFT code, with steps from PET-MAD (96 atoms): 147 s on 4 vCPUs (AMD EPYC).", "the phases relaxed again in LDA, in our DFT code, with steps from PET-MAD (96 atoms): 102 s on 4 vCPUs (AMD EPYC).", "HSE06 single points in our DFT code, with a search for lower electronic states (96 atoms): 15 s on one H200."]}